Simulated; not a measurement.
{"formula": "Li4Sm3HoSe8", "space_group": "R-3m", "property": "refractive index and optical absorption", "method": {"name": "r²SCAN by independent particles, moved to HSE06's gap, without excitons, local fields, phonons or spin–orbit coupling", "program": "our DFT code", "known_error": "We have no test with 4f electrons held in the core, and in our tests on 54 other crystals with direct gaps over 1.2 eV, it missed the refractive index measured below the gap by 3% on average."}, "notes": ["The 4f electrons of Sm and Ho are held in the core, so every transition from or to them is missing, and the real crystal can absorb light below these onsets.", "The onsets share the error of HSE06's gap. In our tests on six semiconductors with 4f electrons in the core, HSE06's gap was narrower than the measured one, mostly an edge of absorption, by 0.35 eV on average and by up to 0.6.", "The remaining notes are on the crystal's structure and ground state.", "Sm and Ho are calculated as trivalent, with their 4f electrons held in the core, so those moments and levels are left out. Their PAW files are pslibrary's, regenerated with an added f projector that was set by agreement with VASP.", "Sm's empty 4f level may really lie below the conduction band, and narrow the gap.", "The gap in r²SCAN is typically 20 to 30% too narrow, by our tests."], "values": {"refractive_index_at_long_wavelengths": 2.49, "electronic_permittivity": 6.22, "refractive_index_at_589_nm": 2.69, "refractive_index_at_589_nm_by_polarisation": {"across c": 2.74, "along c": 2.59}, "birefringence_at_long_wavelengths": 0.112, "birefringence_at_589_nm": 0.152, "abbe_number": null, "onset_of_direct_absorption_at_1_per_μm_eV": 3.24, "onset_above_band_gap_eV": 1.04, "onset_of_direct_absorption_at_10_per_μm_eV": 3.32, "direct_absorption_at_589_nm_per_μm": 0, "efficiency_of_an_ideal_solar_cell_0.5_μm_thick_by_direct_absorption_percent": 2.6}, "structure": {"cell": {"a": 8.233, "c": 19.527}, "sites": [["Li", "3a", 0, 0, 0], ["Li", "9e", 0.5, 0, 0], ["Sm", "9d", 0.5, 0, 0.5], ["Ho", "3b", 0, 0, 0.5], ["Se", "6c", 0, 0, 0.2521], ["Se", "18h", 0.1638, 0.8362, 0.5845]], "relaxed_in": "r²SCAN", "starting_structure": "a calculated one from the Alexandria database"}, "ground_state": {"method": "r²SCAN", "program": "our DFT code", "energy_above_hull_meV_per_atom": 2, "magnetic_order_without_4f_moments": "none"}, "notes_on_the_results": {"notes": ["Every transition is moved up by 0.39 eV, which makes the least direct gap 2.20 eV, as in HSE06. That is also its band gap. The calculated cell is nearly 4 copies of a smaller one, whose bands it folds together, so the least direct gap here may be an indirect gap of that smaller cell.", "The transition across r²SCAN's least direct gap, at Γ in this cell's folded zone, is forbidden or nearly so: its Kane energy 2|p|²/m is under 0.01 eV. The first transition at that point whose mean Kane energy is 1 eV or more lies 1.09 eV higher.", "Direct absorption that is under 1 per μm, but can still matter in a thick piece, begins at the least direct gap of 2.20 eV.", "Up to 9 eV, the mean ε₂, smoothed by 0.1 eV, has peaks of 11 at 3.9 eV and 11 at 6.1 eV.", "The mean index rises by 0.1822 from 656 to 486 nm, for an Abbe number of 9.3, which doesn't count, since the crystal absorbs at or near those wavelengths.", "Sunlight (AM1.5G) offers 10.6 mA/cm² above the band gap of 2.20 eV, of which a film 500 nm thick on a mirror, with no reflection at its front, absorbs 1.5. With only the radiative loss of a perfect absorber with that gap, a film's efficiency would be 2.6%."]}, "run_times": {"this_property": ["Our DFT code, HSE06 single point with band energies (16 atoms, 3×3×3 k-mesh, bands at 2 k-points): 2.2 min on 16 vCPUs (Intel Xeon).", "Our DFT code, r²SCAN single point with independent-particle optics (16 atoms, 50 k-points, 183 bands, k·p interpolation between the k-points): 1.9 min on 4 vCPUs (Intel Xeon).", "Our DFT code, r²SCAN single point with independent-particle optics (16 atoms, 50 k-points, 1 k-point for the optics, 48 empty bands): 24 s on 4 vCPUs (Intel Xeon).", "Together these used 44 vCPU-minutes."]}}